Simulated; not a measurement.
{"material": "amorphous Ti₀.₉B₀.₁O₁.₉₅ on 4H-SiC", "family": "amorphous insulators on GaN and silicon carbide", "design": {"channel": "4H-SiC", "host": "Ti", "guest": "B", "share": 0.1, "nitrogen": 0}, "what": "one cell of amorphous Ti₀.₉B₀.₁O₁.₉₅", "formula": "Ti32B4O70", "method": "Quenched from the melt with the learned potential PET-MAD, which also gave the vibrations, and relaxed with its cell in r²SCAN (our DFT code). The gap with vibrations is from one snapshot, so its difference from the gap at rest is noisy. A gap is at Γ. It passes over one filled level for every 20 anions, and up to as many empty ones that are spread over fewer than ten atoms. The number of empty levels that are passed over is 0 in r²SCAN, 0 in HSE06, and in dielectric-dependent PBE0 0 at rest and 1 in the snapshot. So those four gaps may not all end on the same level. With no empty level passed over in each, and the same filled ones, the gaps would be 3.38, 4.59, 5.52 and 5.05 eV. Our DFT code is version 0.2.0, and VASP is version 6.6.1, in our patched build r10. PET-MAD gives forces in two ways, as the gradient of its energy and by a quicker direct prediction, which needn't agree with it. This cell was quenched with the gradient, and the glasses in the method's own check against measurements with the direct forces. The optical permittivity is from r²SCAN in VASP.", "check_against_measurements": {"summary": "Barriers for holes were compared with 18 photoemission values from three groups, mostly of simple oxides on GaN. A change of insulator within one group's values was 0.63 eV off, against 1.03 eV for predicting no change, but among the metal oxides alone it was hardly better than predicting no change. Barriers for electrons failed the same check (1.6 eV off, no better than no change), and oxynitrides, the interface's own dipole and the other properties are unchecked.", "properties": {"barrier for holes": {"bar": "missed, with an error in a change of 0.63 eV, where 0.5 was allowed and predicting no change gives 1.03", "least_change_taken_as_resolved": "0.65 eV"}}, "failed": {"barrier for electrons": "an error in a change of 1.63 eV, against a bar of 0.50 and 1.60 for predicting no change"}}, "known_limit": "Against 12 measured cases on GaN and SiC, ten of this method's conduction edges were within about 0.8 eV, as often high as low. MgO's was about 3 eV too low, and that of an oxide of Al and Ti 1.5 eV too high. So a change in the barrier for electrons between insulators was no better than predicting none.", "caveats": ["By our own rule, a cell is partly crystallised if its cations' strongest Bragg peak is over half a perfect crystal's. Glassy ones have 0.15 to 0.4 of it, and some lie between.", "The hybrid's gaps of these glasses can miss those of real films by about 2 eV either way. Silica's is 9.9 eV against a measured 8.9 (Afanas'ev and Stesmans, 2000), and MgO's barriers on GaN are 2.3 eV for holes and 0.1 for electrons, against a measured 1.2 and 2.8 (Supardan and colleagues, 2019)."], "quench_ps": 13.8, "partly_crystallised": false, "density_g_cm3": 2.656, "optical_permittivity_zz": 3.748, "gap_ev": {"r2scan": 3.381, "hse06": 4.585, "dielectric_dependent_pbe0": 5.517, "dielectric_dependent_pbe0_with_vibrations": 5.204}, "cations": {"B": {"anions_around": 3.0, "median_bond_angstrom": 1.369}, "Ti": {"anions_around": 4.688, "median_bond_angstrom": 1.837}}, "largest_force_left_ev_angstrom": 0.022, "structure_from_learned_potential": {"lattice_angstrom": [[11.851, 0.0, 0.0], [0.0, 11.851, 0.0], [0.0, 0.0, 11.851]], "sites_fractional": [["O", 0.867, 0.7169, 0.4076], ["O", 0.7175, 0.3243, 0.1898], ["O", 0.3248, 0.362, 0.2667], ["O", 0.3939, 0.1206, 0.7742], ["O", 0.5503, 0.3643, 0.3794], ["O", 0.563, 0.6182, 0.8925], ["Ti", 0.7697, 0.6151, 0.457], ["Ti", 0.2311, 0.541, 0.9802], ["Ti", 0.0539, 0.7878, 0.897], ["Ti", 0.0968, 0.2347, 0.2142], ["Ti", 0.821, 0.393, 0.0905], ["Ti", 0.3393, 0.4485, 0.6435], ["Ti", 0.6953, 0.3631, 0.3424], ["O", 0.2108, 0.3986, 0.7022], ["O", 0.0374, 0.918, 0.3287], ["O", 0.7495, 0.3434, 0.6758], ["Ti", 0.8908, 0.1386, 0.0506], ["O", 0.7565, 0.1201, 0.1028], ["O", 0.7868, 0.5636, 0.7888], ["Ti", 0.3494, 0.3018, 0.1049], ["O", 0.6386, 0.6601, 0.5329], ["O", 0.3572, 0.3755, 0.5163], ["Ti", 0.4302, 0.622, 0.8234], ["B", 0.3906, 0.3708, 0.8628], ["O", 0.0162, 0.0606, 0.6963], ["O", 0.0063, 0.6845, 0.9973], ["O", 0.7682, 0.717, 0.9873], ["O", 0.2433, 0.5856, 0.5843], ["O", 0.0329, 0.6927, 0.5349], ["Ti", 0.4073, 0.3117, 0.3837], ["Ti", 0.6173, 0.1799, 0.1482], ["Ti", 0.0278, 0.7373, 0.3722], ["O", 0.8369, 0.2928, 0.9758], ["Ti", 0.7177, 0.2204, 0.5841], ["O", 0.5494, 0.0818, 0.0454], ["O", 0.9577, 0.7637, 0.2138], ["O", 0.2553, 0.9219, 0.7516], ["O", 0.3036, 0.6711, 0.9197], ["Ti", 0.0811, 0.3764, 0.7872], ["O", 0.6276, 0.1392, 0.2931], ["O", 0.4531, 0.5658, 0.6748], ["O", 0.9515, 0.8962, 0.8642], ["O", 0.0965, 0.2223, 0.7876], ["Ti", 0.5163, 0.7174, 0.6026], ["O", 0.5924, 0.039, 0.7904], ["O", 0.6562, 0.8782, 0.9609], ["O", 0.7933, 0.873, 0.1063], ["B", 0.7412, 0.8246, 0.0191], ["O", 0.1856, 0.7651, 0.4088], ["O", 0.2348, 0.9778, 0.3445], ["B", 0.0999, 0.1393, 0.7071], ["O", 0.2205, 0.2181, 0.1216], ["O", 0.5661, 0.2126, 0.6206], ["Ti", 0.6649, 0.9748, 0.6619], ["O", 0.795, 0.913, 0.7006], ["O", 0.7843, 0.9534, 0.3145], ["O", 0.9174, 0.5047, 0.1348], ["O", 0.1591, 0.5881, 0.1147], ["O", 0.6446, 0.2511, 0.8526], ["O", 0.0923, 0.1126, 0.3077], ["Ti", 0.0035, 0.6303, 0.1438], ["O", 0.0162, 0.4995, 0.6915], ["O", 0.7895, 0.1348, 0.6971], ["O", 0.6827, 0.0525, 0.5207], ["O", 0.487, 0.2653, 0.1551], ["O", 0.9617, 0.0197, 0.1208], ["Ti", 0.3074, 0.0413, 0.6769], ["Ti", 0.6555, 0.011, 0.3713], ["Ti", 0.5221, 0.2054, 0.7638], ["Ti", 0.7954, 0.2471, 0.8239], ["O", 0.4145, 0.911, 0.9392], ["O", 0.8681, 0.1094, 0.8897], ["Ti", 0.3066, 0.8349, 0.8677], ["Ti", 0.8531, 0.4671, 0.6938], ["O", 0.1251, 0.4531, 0.9138], ["Ti", 0.8979, 0.0051, 0.7739], ["O", 0.3507, 0.4798, 0.8712], ["Ti", 0.0983, 0.6258, 0.645], ["O", 0.3036, 0.4553, 0.0898], ["O", 0.4173, 0.7354, 0.4918], ["O", 0.7219, 0.4805, 0.0153], ["Ti", 0.2134, 0.4898, 0.237], ["O", 0.9622, 0.2522, 0.1399], ["O", 0.068, 0.6077, 0.2996], ["Ti", 0.3762, 0.0097, 0.4001], ["O", 0.1049, 0.7143, 0.77], ["O", 0.4194, 0.7585, 0.7582], ["O", 0.5147, 0.9484, 0.3567], ["O", 0.2976, 0.5679, 0.3359], ["O", 0.4328, 0.3458, 0.7567], ["O", 0.3891, 0.2976, 0.9486], ["O", 0.1784, 0.8524, 0.9534], ["Ti", 0.897, 0.9137, 0.2132], ["O", 0.1902, 0.1309, 0.6363], ["O", 0.7366, 0.5076, 0.348], ["O", 0.1124, 0.3785, 0.2696], ["Ti", 0.5501, 0.9818, 0.934], ["Ti", 0.2851, 0.6672, 0.4507], ["B", 0.1212, 0.0001, 0.328], ["O", 0.3925, 0.1607, 0.385], ["O", 0.7653, 0.276, 0.4501], ["O", 0.3771, 0.9944, 0.5501], ["O", 0.9189, 0.3497, 0.7883], ["O", 0.5787, 0.8578, 0.6286], ["O", 0.8412, 0.5239, 0.5543], ["Ti", 0.7112, 0.5957, 0.9187]]}, "structure_after_r2scan": {"lattice_angstrom": [[11.83, -0.387, 0.094], [-0.387, 12.097, -0.008], [0.094, -0.008, 11.785]], "sites_fractional": [["O", 0.8542, 0.7303, 0.4141], ["O", 0.7288, 0.3273, 0.2041], ["O", 0.3688, 0.3757, 0.2433], ["O", 0.4127, 0.1197, 0.7943], ["O", 0.5574, 0.3537, 0.3926], ["O", 0.5597, 0.6126, 0.8743], ["Ti", 0.7576, 0.6235, 0.467], ["Ti", 0.2269, 0.5441, 0.9782], ["Ti", 0.0538, 0.7877, 0.8973], ["Ti", 0.1377, 0.2122, 0.1869], ["Ti", 0.7971, 0.4013, 0.0819], ["Ti", 0.3219, 0.4589, 0.6254], ["Ti", 0.7048, 0.3685, 0.3551], ["O", 0.1945, 0.4006, 0.6847], ["O", 0.0301, 0.9133, 0.3329], ["O", 0.7398, 0.3444, 0.6929], ["Ti", 0.9051, 0.1181, 0.0514], ["O", 0.7891, 0.1344, 0.1409], ["O", 0.7983, 0.5543, 0.8159], ["Ti", 0.3885, 0.3116, 0.0875], ["O", 0.6201, 0.6637, 0.524], ["O", 0.3428, 0.3888, 0.4956], ["Ti", 0.4249, 0.6296, 0.8129], ["B", 0.3872, 0.391, 0.8394], ["O", 0.0195, 0.071, 0.7128], ["O", 0.0168, 0.6853, 0.002], ["O", 0.759, 0.7009, 0.009], ["O", 0.227, 0.5893, 0.5717], ["O", 0.023, 0.6969, 0.5376], ["Ti", 0.4103, 0.3171, 0.3781], ["Ti", 0.6405, 0.1731, 0.152], ["Ti", 0.0141, 0.7399, 0.3729], ["O", 0.8277, 0.2921, 0.9853], ["Ti", 0.7085, 0.2231, 0.5935], ["O", 0.5864, 0.0639, 0.0557], ["O", 0.9507, 0.7601, 0.2105], ["O", 0.2697, 0.9223, 0.7513], ["O", 0.3054, 0.6747, 0.918], ["Ti", 0.073, 0.3793, 0.7872], ["O", 0.6264, 0.1396, 0.2994], ["O", 0.4343, 0.5801, 0.6615], ["O", 0.9526, 0.8942, 0.8671], ["O", 0.0998, 0.2329, 0.8047], ["Ti", 0.5034, 0.7295, 0.591], ["O", 0.606, 0.0063, 0.7993], ["O", 0.6516, 0.8525, 0.9704], ["O", 0.7604, 0.8502, 0.1371], ["B", 0.7246, 0.8029, 0.0401], ["O", 0.1776, 0.7609, 0.3925], ["O", 0.23, 0.9731, 0.356], ["B", 0.1076, 0.1478, 0.729], ["O", 0.2738, 0.2087, 0.1091], ["O", 0.5584, 0.2196, 0.6333], ["Ti", 0.6706, 0.9765, 0.6617], ["O", 0.8023, 0.9188, 0.6911], ["O", 0.7765, 0.9561, 0.329], ["O", 0.906, 0.505, 0.1228], ["O", 0.1571, 0.5699, 0.1198], ["O", 0.6376, 0.2405, 0.8632], ["O", 0.1057, 0.096, 0.2812], ["Ti", 0.0009, 0.6256, 0.1499], ["O", 0.0082, 0.501, 0.6904], ["O", 0.7821, 0.139, 0.702], ["O", 0.6756, 0.0673, 0.5253], ["O", 0.5216, 0.2657, 0.1214], ["O", 0.9455, 0.9891, 0.1144], ["Ti", 0.3194, 0.0493, 0.6894], ["Ti", 0.649, 0.0145, 0.3787], ["Ti", 0.5092, 0.2375, 0.7781], ["Ti", 0.7902, 0.2411, 0.8318], ["O", 0.4167, 0.9091, 0.9504], ["O", 0.8553, 0.1017, 0.8974], ["Ti", 0.3119, 0.8357, 0.8691], ["Ti", 0.846, 0.4672, 0.7037], ["O", 0.1154, 0.4618, 0.9099], ["Ti", 0.8989, 0.0008, 0.7826], ["O", 0.3352, 0.4875, 0.8518], ["Ti", 0.0891, 0.6303, 0.6429], ["O", 0.3122, 0.456, 0.0687], ["O", 0.4028, 0.7435, 0.4823], ["O", 0.6837, 0.4707, 0.0189], ["Ti", 0.2374, 0.4713, 0.2177], ["O", 0.0288, 0.2112, 0.084], ["O", 0.0354, 0.6085, 0.3053], ["Ti", 0.3714, 0.0208, 0.4023], ["O", 0.1059, 0.717, 0.7698], ["O", 0.4271, 0.767, 0.7543], ["O", 0.5026, 0.9568, 0.3599], ["O", 0.2885, 0.5656, 0.325], ["O", 0.4194, 0.3636, 0.7305], ["O", 0.4169, 0.3218, 0.9221], ["O", 0.1817, 0.8536, 0.9506], ["Ti", 0.8807, 0.8989, 0.2234], ["O", 0.2051, 0.1381, 0.6676], ["O", 0.739, 0.5137, 0.3583], ["O", 0.1415, 0.3529, 0.2503], ["Ti", 0.5636, 0.9649, 0.9428], ["Ti", 0.2721, 0.6682, 0.4362], ["B", 0.1205, 0.9908, 0.3246], ["O", 0.3809, 0.1697, 0.3717], ["O", 0.7694, 0.2893, 0.4648], ["O", 0.3815, 0.0186, 0.5535], ["O", 0.9151, 0.3435, 0.7884], ["O", 0.5814, 0.8651, 0.6061], ["O", 0.8169, 0.5429, 0.5775], ["Ti", 0.699, 0.5885, 0.926]]}, "run_times": ["r²SCAN and HSE06 on the channel's crystal in our DFT code (8 atoms): 8 s on 16 vCPUs (Intel Xeon).", "melt and quench of the insulator on the channel with PET-MAD, 10 runs (283 atoms): 676 to 2,225 s each on 16 vCPUs (AMD EPYC, Intel Xeon).", "r²SCAN relaxation of the stack in our DFT code, 10 runs (379 atoms): 234 to 877 s each on 16 vCPUs (AMD EPYC, Intel Xeon).", "melt, quench and vibrations of the glass with PET-MAD, on its energy's gradient, 6 runs (106 atoms): 3,892 to 4,094 s each on 4 vCPUs (AMD EPYC).", "r²SCAN relaxation of the glass in our DFT code, 6 runs (106 atoms): 137 to 436 s each on 16 vCPUs (AMD EPYC, Intel Xeon).", "levels of the glass in our DFT code, once with HSE06 and twice with dielectric-dependent PBE0, 6 runs (106 atoms): 332 to 733 s each on 16 vCPUs (AMD EPYC, Intel Xeon)."]}